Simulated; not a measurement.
{"fragment": "Ru(C2H4)F4", "formula": "RuC2H4F4", "face": "Ru(0001)", "about": "Part of a network of reactions for the thermal atomic layer deposition of Ru on itself. The slab was cut from the crystal at rev-vdW-DF2's lattice (a = 2.711, c = 4.276 Å), and is 6.4 Å thick, with its lowest 50% of atoms held. In rev-vdW-DF2's tests of this slab with Cl, CO and an adatom, a finer k-mesh than the energies' moved an energy of adsorption by up to 0.01 eV (0.5%), a wider cell (where the site was the same) by 0.01 eV (0.6%), and more held layers by 0.07 eV (3.3%), where the percentages are of those energies' mean size.", "method": "Plane-wave PAW DFT. rev-vdW-DF2 made the structures and vibrations, from starts that learned potentials proposed, and r²SCAN+rVV10, optB88-vdW and RPBE are single points on those structures. optB88-vdW is close kin to rev-vdW-DF2, so their agreement shows little, and RPBE has no dispersion, so it binds large fragments too weakly. A star marks what is adsorbed. Each fragment is alone in its cell on a clean face, where a film that grows is crowded and rough. Energies are electronic, with no zero-point energy unless they say so. The slab is Ru64, with its lowest 32 atoms held, in a cell of 1.02 nm² by 25 Å, with a dipole correction. Its k-mesh is 2×2 shifted for structures and 3×3 shifted for energies, which are extrapolated from a Gaussian smearing of 0.2 eV. Each energy had a search for lower electronic states. rev-vdW-DF2's also tested for a magnet, and the other methods have spin only where it found one. Free molecules and solids were relaxed in rev-vdW-DF2 too, in cells and meshes of their own, and each method has one cutoff for them and the slab. Atoms count as bonded within 1.22 times the sum of their covalent radii plus 0.1 Å, and hollows of different stacking aren't told apart. Wavenumbers are with the slab held still, so by the reduced mass the stretch of a bond to one of its atoms is too low, by up to about half where that atom is much the lighter.", "search": "The learned potential PET-MAD relaxed 112 starts, which were made by docking it at random sites. It then tried 96 changes to the lowest. Another learned potential relaxed 144 more starts. DFT relaxed 5 of the proposed structures.", "known_errors": ["Against 9 binding energies of H, O and small molecules on Ru, Rh and Ir, derived from measurements, the mean absolute error was 0.33 eV (29% of the mean size) in rev-vdW-DF2, 0.49 (43%) in r²SCAN+rVV10, 0.33 (29%) in optB88-vdW and 0.29 (25%) in RPBE. In rev-vdW-DF2, all of them were too strong. RPBE's error is mostly that of NH₃ and two alkanes, which it binds too weakly or not at all. In rev-vdW-DF2, 7 differences between them of over 0.2 eV (0.61 on average) were 25% off, and 100% had the right sign. So rev-vdW-DF2 missed our pass mark (0.2 eV and 25%, with differences under 50% off and 85% right in sign). Trends between faces are barely tested. No measured case had a halogen, a precursor or a large ligand, or was on Mo or a compound.", "In all 26 whole reactions that were checked against tabulated enthalpies (of metal halides, carbonyls and RuO₄), all four methods put the way from the gaseous precursor to the film too far uphill, by a mean 1.6 to 1.9 eV a molecule (47% to 57% of the mean size). Their spread doesn't show this error, and how it's shared among the steps is unknown.", "A random 75 early fragments were searched again, about three times as hard and from another seed. In rev-vdW-DF2 that found a state over 0.1 eV lower (3% of a mean formation energy) in 6 of them, by at most 0.8 eV. The larger ones among them had had about 50 to 65 starts on PET-MAD, where later ones have 112."], "first_starts_that_became_something_else_on_PET-MAD": {"Ru(CH2CH)F4* + H*": 2, "RuH(CH2CH)F4*": 1, "Ru(C2H4)F3* + F*": 1}, "formation_energy_eV": {"reaction": "Ru(solid) + 2 CH4(g) + 4 HF(g) → Ru(C2H4)F4* + 4 H2(g)", "rev-vdW-DF2": 1.18, "r²SCAN+rVV10": 0.48, "optB88-vdW": 0.7, "RPBE": 2.93, "range": "2.45 eV, 185% of their mean size (0.70 eV without RPBE)", "signs": "agree"}, "in_rev-vdW-DF2": {"bonded": "Ru to 2 Ru; F to 1 Ru (×4)", "bonds_to_the_slab_Å": {"Ru1–Ru(s)": [2.63, 2.63], "F8–Ru(s)": [2.08], "F9–Ru(s)": [2.16], "F10–Ru(s)": [2.08], "F11–Ru(s)": [2.16]}, "own_bonds_Å": {"Ru1–C2": 2.19, "Ru1–C5": 2.18, "C2–C5": 1.4, "Ru1–F8": 2.07, "Ru1–F9": 2.02, "Ru1–F10": 2.06, "Ru1–F11": 2.02}, "bader_charge_e": -1.25, "bader_charges_e": {"Ru1": 1.19, "C2": -0.09, "C5": -0.09, "F8": -0.62, "F9": -0.62, "F10": -0.62, "F11": -0.62}, "work_function_eV": {"clean": 5.3, "with_it": 4.96}, "d_band_centre_of_the_bonded_atoms_when_clean_eV": -1.46, "largest_move_of_a_slab_atom_Å": 0.13, "wavenumbers_cm-1": "57 64 74 92 122 128 146 165 192 205 260 285 340 372 376 391 401 447 460 466 645 798 914 947 951 1185 1240 1416 1498 3037 3040 3115 3137", "structure_Å": "Ru1 0.00 0.00 2.26; C2 0.61 -0.33 4.34; H3 1.54 0.21 4.47; H4 0.66 -1.42 4.47; C5 -0.62 0.33 4.33; H6 -0.67 1.41 4.46; H7 -1.55 -0.22 4.46; F8 -1.78 1.03 2.08; F9 -1.02 -1.74 2.16; F10 1.78 -1.03 2.08; F11 0.99 1.75 2.16; Ru(s) -0.76 -1.24 0.07; Ru(s) 0.69 1.28 0.07; Ru(s) -2.05 1.19 0.02; Ru(s) 2.04 -1.18 0.02"}, "doubts": ["Some of these results are doubtful; see the notes after them."], "notes_on_the_results": {"doubts": ["In DFT 3 of its 5 starts didn't stay whole, and the lowest of those became Ru(C2H4)F3* + F*, so this minimum may be a high and short-lived one, whose energy is no guide to how strongly the face binds it."]}, "run_times": ["a search for a fragment's poses with the learned potential PET-MAD (75 atoms): 484 s on 16 vCPUs (AMD EPYC).", "relaxations with a learned potential, and not DFT (75 atoms): 25 s on one shared H100.", "rev-vdW-DF2 relaxation of a slab, 6 runs (64 to 75 atoms): 29 to 435 s each on 16 vCPUs (AMD EPYC, Intel Xeon).", "rev-vdW-DF2 single point on a slab, with a search for lower electronic states, 3 runs (64 to 75 atoms): 18 to 982 s each on 16 vCPUs (AMD EPYC, Intel Xeon).", "r²SCAN+rVV10 single point on a slab, with a search for lower electronic states, 2 runs (64 to 75 atoms): 115 to 186 s each on 16 vCPUs (AMD EPYC).", "optB88-vdW single point on a slab, with a search for lower electronic states, 2 runs (64 to 75 atoms): 35 to 115 s each on 16 vCPUs (AMD EPYC, Intel Xeon).", "RPBE single point on a slab, with a search for lower electronic states, 2 runs (64 to 75 atoms): 31 to 51 s each on 16 vCPUs (AMD EPYC).", "rev-vdW-DF2 force constants of an adsorbate by finite differences in the DFT code, 2 runs (75 atoms): 734 to 888 s each on 16 vCPUs (Intel Xeon)."]}